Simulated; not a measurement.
{"formula": "La6MgSn2S14", "space_group": "P3", "property": "refractive index and optical absorption", "method": {"name": "r²SCAN by independent particles, moved to HSE06's gap, without excitons, local fields, phonons or spin–orbit coupling", "program": "dft", "known_error": "In our tests on 54 crystals with direct gaps over 1.2 eV, it missed the refractive index measured below the gap by 3% on average, while Abbe numbers were about a quarter too high, and absorption near the edge was often only half the measured."}, "notes": ["r²SCAN misplaces the f levels of La, so the transitions from or to them are unreliable.", "The onsets share the error of HSE06's gap. In our tests on 150 semiconductors to which it gave 1 to 4 eV, HSE06 missed the measured gap by 0.3 eV on average, and was up to about 1 eV too narrow in ionic ones.", "The remaining notes are on the crystal's structure and ground state.", "The gap in r²SCAN is typically 20 to 30% too narrow, by our tests."], "values": {"refractive_index_at_long_wavelengths": 2.5, "electronic_permittivity": 6.25, "refractive_index_at_589_nm": 2.65, "birefringence_at_long_wavelengths": 0.001, "birefringence_at_589_nm": 0.007, "abbe_number": 13, "onset_of_direct_absorption_at_1_per_μm_eV": 3.34, "onset_above_band_gap_eV": 0.3, "onset_of_direct_absorption_at_10_per_μm_eV": 3.6, "direct_absorption_at_589_nm_per_μm": 0, "efficiency_of_an_ideal_solar_cell_0.5_μm_thick_by_direct_absorption_percent": 1.9}, "structure": {"cell": {"a": 10.38, "c": 6.04}, "sites": [["La", "3d", 0.1323, 0.3577, 0], ["La", "3d", 0.356, 0.2226, 0.4949], ["Mg", "1a", 0, 0, 0.7741], ["Sn", "1b", "1/3", "2/3", 0.4249], ["Sn", "1c", "2/3", "1/3", 0.9164], ["S", "1b", "1/3", "2/3", 0.8137], ["S", "1c", "2/3", "1/3", 0.3061], ["S", "3d", 0.0928, 0.5782, 0.2589], ["S", "3d", 0.0944, 0.2452, 0.5405], ["S", "3d", 0.2456, 0.1537, 0.0111], ["S", "3d", 0.5164, 0.0923, 0.7523]], "relaxed_in": "r²SCAN", "starting_structure": "a guess, made by putting other elements into another crystal's structure, and relaxing or resizing it with learned potentials"}, "ground_state": {"method": "r²SCAN", "program": "dft", "energy_above_hull_meV_per_atom": 0, "magnetic_order": "none"}, "notes_on_the_results": {"notes": ["Every transition is moved up by 0.60 eV, which makes the least direct gap 3.28 eV, as in HSE06. The band gap in HSE06 is 3.04 eV, and without phonons nothing is absorbed between the two.", "The transition across r²SCAN's least direct gap, at Γ, is weak: its Kane energy 2|p|²/m is 0.31 eV, as a mean over polarisations (0.00 across c and 0.92 along c). The first transition at that point whose mean Kane energy is 1 eV or more lies 0.56 eV higher.", "The polarisations' onsets lie close together: their spread, from where one reaches 1 per μm to where all do, is 0.05 eV.", "Up to 10 eV, the mean ε₂, smoothed, has a peak of 10 at 6.5 eV.", "Sunlight (AM1.5G) offers 1.6 mA/cm² above the band gap of 3.04 eV, of which a film 500 nm thick on a mirror, with no reflection at its front, absorbs 0.8 by direct transitions. With only the radiative loss of a perfect absorber with that gap, a film's efficiency would be 1.9%."]}, "run_times": {"this_property": ["HSE06 single point with band energies (23 atoms, 24 k-points, bands at 4 k-points): 61 s on 32 vCPUs (AMD EPYC).", "r²SCAN single point with independent-particle optics, 2 runs (23 atoms, 36 k-points): 80 s (1 k-point for the optics, 118 empty bands) and 20 min (175 empty bands) on 4 vCPUs (AMD EPYC).", "Together these used 2.0 vCPU-hours."]}}